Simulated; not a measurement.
{"formula": "BaCoPaO5", "space_group": "C2/c", "property": "Bader charges", "method": {"name": "r²SCAN+U (U = 2.3 eV on Co), with Bader's analysis of the density", "program": "our DFT code", "known_error": "In our tests on over 100 crystals, our DFT code's and VASP's mean charges of an element differed by 0.01 e in the median, and by about 0.3 e at most, in perchlorates, where our DFT code's match a calculation with all the electrons."}, "notes": ["A Bader charge is not an oxidation state: in a salt it's usually smaller, and in an alloy it also counts how the atoms share the space.", "Our own script averages the atoms' charges, and gives any maximum of the density on a bond between two like atoms of a non-metal or metalloid to those atoms.", "The values leave out spin–orbit coupling.", "The remaining notes are on the crystal's structure and ground state.", "Few compounds of Pa have been made, so a missing competing phase is likelier than usual.", "In our tests on oxides, the gap in r²SCAN with a U missed measured ones by 0.5 eV on average, and was about as often too wide as too narrow.", "r²SCAN+U can choose the wrong magnetic order, or give one to a crystal that really has none."], "values": {"mean_charges_e": {"Ba": 1.63, "Co": 1.65, "Pa": 2.97, "O": -1.25}, "mean_basin_volumes_Å3": {"Ba": 25.0, "Co": 10.5, "Pa": 15.8, "O": 16.3}}, "structure": {"cell": {"a": 7.189, "b": 10.002, "c": 7.959, "beta": 111.82}, "sites": [["Ba", "4e", 0, 0.3365, 0.25], ["Co", "4e", 0, 0.6835, 0.25], ["Pa", "4a", 0, 0, 0], ["O", "4e", 0, 0.0763, 0.25], ["O", "8f", 0.0908, 0.201, 0.6096], ["O", "8f", 0.1843, 0.4369, 0.9052]], "relaxed_in": "r²SCAN+U (U = 2.3 eV on Co)", "starting_structure": "a calculated one from the Alexandria database"}, "ground_state": {"method": "r²SCAN+U", "program": "our DFT code", "energy_above_hull_meV_per_atom": 92, "magnetic_order": "antiferromagnetic"}, "run_times": {"this_property": ["Our DFT code, r²SCAN+U single point with Bader charges (16 atoms, 180 k-points, spin-polarised): 86 s on 16 vCPUs (Intel Xeon)."]}}